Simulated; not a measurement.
{"formula": "SrZrGe2O7", "space_group": "C2", "property": "Seebeck coefficient against doping and temperature", "of": {"carriers": "electrons"}, "method": {"name": "Boltzmann equation at a constant relaxation time, on HSE06's bands with spin–orbit coupling, as our own script fitted them to its levels and r²SCAN's", "program": "The DFT code and BoltzTraP2 26.3.1", "known_error": "In our only tests with gaps over 1 eV in r²SCAN, on three oxides and TiCoSb, whose gaps reach 2.2 eV, it fell short of all 14 measured coefficients, typically by a third."}, "notes": ["BoltzTraP2 interpolated the bands from 197 k-points that symmetry leaves distinct, and misses further points near the edges by about 1 meV.", "Each mass is that of one parabolic band with as many electrons and the same conductivity or Seebeck coefficient.", "The values without an axis are for grains of all orientations side by side. In so low a symmetry the axes are the conductivity's principal ones, which are found anew at each doping and temperature.", "While one sign of carrier conducts, the coefficient depends on how the relaxation time changes with energy, and not on its length. The second set of values has scattering in proportion to the density of states, which in doped crystals missed measurements by more, nearly always falling short, and sometimes had the wrong sign.", "The highest power factor is sought among the dopings of 10¹⁷ to 10²¹ per cm³ that give the coefficient the carriers' own sign, and leave the Fermi level within 0.5 eV of the gap.", "Doping only moves the Fermi level in the static crystal's bands, which is crude at 10²¹ per cm³. Phonon drag and polarons are left out, and whether the crystal can be so doped or so heated isn't calculated.", "The remaining notes are on the crystal's structure and ground state.", "The gap in r²SCAN is typically 20 to 30% too narrow, by our tests."], "caution": "Some of these results are doubtful; see the notes after them.", "structure": {"cell": {"a": 7.211, "b": 8.888, "c": 4.859, "beta": 100.09}, "sites": [["Sr", "2a", 0, 0, 0], ["Zr", "2a", 0, 0.5952, 0], ["Ge", "4c", 0.2166, 0.2725, 0.4275], ["O", "2b", 0, 0.1961, 0.5], ["O", "4c", 0.1225, 0.7788, 0.2642], ["O", "4c", 0.1776, 0.4395, 0.2353], ["O", "4c", 0.2182, 0.6301, 0.7848]], "relaxed_in": "r²SCAN", "starting_structure": "a calculated one from the Open Quantum Materials Database"}, "values": {"net_doping_per_cm3": [1e+18, 1e+19, 1e+20, 1e+21], "seebeck_coefficient_microvolt_per_K": {"300 K": [-399, -209, -67, null], "600 K": [-490, -294, -122, null], "900 K": [-545, -348, -166, -54]}, "seebeck_coefficient_with_scattering_by_density_of_states_microvolt_per_K": {"300 K": [-348, -164, -39, null], "600 K": [-437, -244, -79, null], "900 K": [-488, -292, -112, 27]}, "seebeck_coefficient_by_axis_microvolt_per_K": {"best conducting": {"300 K": [-399, -209, -68, null], "600 K": [-492, -296, -125, null], "900 K": [-549, -352, -171, -63]}, "second": {"300 K": [-399, -209, -67, null], "600 K": [-490, -295, -123, null], "900 K": [-546, -350, -168, -65]}, "third": {"300 K": [-398, -208, -65, null], "600 K": [-487, -292, -118, null], "900 K": [-538, -341, -156, -19]}}, "conductivity_over_relaxation_time_1e18_per_ohm_m_s": {"300 K": [0.057, 0.57, 5.2, null], "600 K": [0.054, 0.54, 5.0, null], "900 K": [0.05, 0.5, 4.7, 26]}, "conductivity_over_relaxation_time_by_axis_1e18_per_ohm_m_s": {"best conducting": {"300 K": [0.063, 0.62, 5.8, null], "600 K": [0.06, 0.6, 5.7, null], "900 K": [0.056, 0.56, 5.3, 32]}, "second": {"300 K": [0.058, 0.58, 5.4, null], "600 K": [0.055, 0.55, 5.2, null], "900 K": [0.052, 0.51, 4.8, 28]}, "third": {"300 K": [0.05, 0.5, 4.5, null], "600 K": [0.047, 0.47, 4.3, null], "900 K": [0.043, 0.43, 3.9, 16]}}, "fermi_level_above_the_conduction_band_bottom_eV": {"300 K": [-0.05, 0.02, 0.15, null], "600 K": [-0.17, -0.04, 0.14, null], "900 K": [-0.3, -0.12, 0.1, 0.48]}, "conductivity_mass_in_electron_masses": {"300 K": [0.49, 0.5, 0.54, null], "600 K": [0.52, 0.52, 0.56, null], "900 K": [0.56, 0.56, 0.6, 1.1]}, "seebeck_mass_in_electron_masses": {"300 K": [0.48, 0.48, 0.49, null], "600 K": [0.49, 0.49, 0.5, null], "900 K": [0.5, 0.5, 0.51, 0.61]}, "highest_power_factor_over_relaxation_time_1e10_W_per_m_K2_s": {"300 K": 2.8, "600 K": 7.6, "900 K": 13}, "doping_at_that_power_factor_per_cm3": {"300 K": 3e+19, "600 K": 8e+19, "900 K": 1e+20}, "seebeck_coefficient_at_that_power_factor_microvolt_per_K": {"300 K": -137, "600 K": -139, "900 K": -145}, "gap_of_these_bands_eV": 5.81}, "ground_state": {"method": "r²SCAN", "program": "dft", "energy_above_hull_meV_per_atom": 12, "magnetic_order": "none"}, "notes_on_the_results": {"notes": ["The bands are r²SCAN's, corrected by a fit to HSE06's own levels at 56 k-points. Near the edges the fit misses a point that is left out of it by about 3 meV, on average.", "The bands have a gap of 5.81 eV, against a gap of 4.67 eV in r²SCAN with spin–orbit coupling.", "Within 0.3 eV of their bottom, the conduction bands have minima at Γ (one valley).", "A null Seebeck coefficient at one doping is where the Fermi level would lie over 0.5 eV beyond the gap, which wasn't calculated."]}, "run_times": {"this_property": ["r²SCAN+SOC single point with band energies, 5 runs (11 atoms, 64 k-points): from 9 s (bands at 11 k-points) to 27 s (bands at 81 k-points) on 16 vCPUs (AMD EPYC), summing to 98 s.", "Gaussian-process model of a hybrid's correction to the bands, 3 runs: 1 to 2 s each on 4 vCPUs (AMD EPYC), summing to 5 s.", "HSE06+SOC single point with band energies, 2 runs (11 atoms, 24 k-points, light settings): 70 s (bands at 20 k-points) and 1.7 min (bands at 25 k-points) on 16 vCPUs (AMD EPYC).", "BoltzTraP2, band interpolation and Boltzmann transport (11 atoms, 22 bands, 197 irreducible k-points): 10 s on 4 vCPUs (AMD EPYC).", "BoltzTraP2, band interpolation and search for valleys (11 atoms, 22 bands, 197 irreducible k-points): 3 s on 4 vCPUs (AMD EPYC).", "Together these used 73 vCPU-minutes."]}}